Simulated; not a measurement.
{"formula": "MgCo5MnO12", "space_group": "P1", "property": "relaxed structure and formation energy", "method": {"name": "r²SCAN+U+rVV10 (U = 2.3 eV on Co and 1.7 eV on Mn)", "program": "dft", "known_error": "On oxides and halides with a U in our tests, it missed measured formation enthalpies by 0.03 eV per atom and volumes by 2% on average. Its competing phases and elements may have used any of our builds. Put on one zero, their energies agreed within 0.13 meV per atom in nine of ten, but about one magnetic run in fifty ended in another state."}, "notes": ["A learned potential took the relaxation's first steps, and DFT finished it. No distortion of lower symmetry was looked for, except any that an order of spins or orbitals brings, so the crystal may be unstable against one.", "The hull is built from a list of measured and predicted phases of these elements, in the same method. Most of those were relaxed by a learned potential and then loosely by DFT, which in a few left the potential's cell as it was.", "The energies of the metals with a U, and of O₂, F₂ and Cl₂, each have a shift that is fitted to measured formation enthalpies.", "A label such as Co1 counts that element's sites, in the structure's order.", "The formation energy is relative to hcp Mg, Co's fitted energy, Mn's fitted energy and O₂'s fitted energy.", "In our tests on oxides, the gap in r²SCAN with a U missed measured ones by 0.5 eV on average, and was about as often too wide as too narrow.", "r²SCAN+U+rVV10 can choose the wrong magnetic order, or give one to a crystal that really has none."], "caution": "Some of these results are doubtful; see the notes after them.", "values": {"formation_energy_eV_per_atom": -1.292, "energy_above_hull_meV_per_atom": 133, "band_gap_eV": 1.52, "density_g_per_cm3": 5.01, "volume_Å3_per_atom": 9.87, "magnetic_order": "antiferromagnetic", "kind_of_order_is_decided_in_this_method": false, "net_moment_μB_per_formula_unit": 0.0, "dimensions_of_bonding": 2, "is_polar": true, "nearest_neighbours_Å": {"Co–O": 1.83, "Mn–O": 1.86, "Mg–O": 2.09}, "neighbours": {"Mg": "6 O (1 at 2.09, 4 at 2.11 and 1 at 2.12 Å) [MgO₆ octahedron, angles 78 to 102°]", "Co1, Co2, Co4 and Co5": "6 O at 1.83 to 1.95 Å [CoO₆ octahedron, angles 83 to 103°]", "Co3": "6 O at 1.87 to 1.96 Å [CoO₆ octahedron, angles 83 to 97°]", "Mn": "6 O at 1.86 to 1.95 Å [MnO₆ octahedron, angles 82 to 99°]", "O1, O5 and O9": "3 Co at 1.91 to 1.92 Å and 1 Mg at 2.11 to 2.12 Å", "O2, O6 and O10": "3 Co at 1.83 to 1.88 Å", "O3, O7 and O11": "2 Co at 1.83 to 1.89 Å and 1 Mn at 1.86 to 1.87 Å", "O4, O8 and O12": "2 Co at 1.89 to 1.96 Å, 1 Mn at 1.91 to 1.95 Å and 1 Mg at 2.09 to 2.11 Å"}, "shortest_distances_of_other_pairs_Å": {"Mg–Co": 2.59, "Co–Mn": 2.78, "Co–Co": 2.79, "Mg–Mn": 2.96}, "lowest_mixture_of_other_formulas": [{"formula": "Co3O4", "space_group": "Fd-3m", "share_of_atoms": 0.614, "formation_energy_eV_per_atom": -1.294, "structure_is_from": "the Materials Project"}, {"formula": "MgMnO3", "space_group": "R-3", "share_of_atoms": 0.263, "formation_energy_eV_per_atom": -2.394, "structure_is_from": "the Materials Project"}, {"formula": "O2", "share_of_atoms": 0.123}], "energy_above_that_mixture_meV_per_atom": 133}, "structure": {"cell": {"a": 4.849, "b": 4.844, "c": 9.372, "alpha": 84.97, "beta": 79.88, "gamma": 59.94}, "sites": [["Mg", "1a", -0.0035, -0.0007, 0.008], ["Co", "1a", 0.0934, 0.9984, 0.7277], ["Co", "1a", 0.4202, 0.332, 0.746], ["Co", "1a", 0.5801, 0.9959, 0.2693], ["Co", "1a", 0.7536, 0.6653, 0.7476], ["Co", "1a", 0.9135, 0.3313, 0.2721], ["Mn", "1a", 0.2481, 0.66, 0.2742], ["O", "1a", 0.0546, 0.3141, 0.8503], ["O", "1a", 0.1252, 0.6538, 0.6416], ["O", "1a", 0.2079, 0.3285, 0.3724], ["O", "1a", 0.2707, -0.001, 0.1594], ["O", "1a", 0.3667, 0.6806, 0.8509], ["O", "1a", 0.464, 1.0022, 0.6424], ["O", "1a", 0.5521, 0.6585, 0.3719], ["O", "1a", 0.6292, 0.3232, 0.1599], ["O", "1a", 0.7335, 1.0009, 0.8504], ["O", "1a", 0.7788, 0.3391, 0.6431], ["O", "1a", 0.8787, 0.0003, 0.3726], ["O", "1a", 0.9547, 0.6695, 0.1598]], "relaxed_in": "r²SCAN+U+rVV10 (U = 2.3 eV on Co and 1.7 eV on Mn)", "before_relaxation": {"source": "a calculated one from the Materials Project", "space_group": "P1", "cell": {"a": 4.906, "b": 4.911, "c": 10.002, "alpha": 86.1, "beta": 81.88, "gamma": 60.05}, "sites": [["Mg", "1a", 0, 0, 0], ["Co", "1a", 0.0775, 0.9984, 0.7395], ["Co", "1a", 0.4072, 0.3318, 0.7522], ["Co", "1a", 0.6026, 0.9974, 0.2504], ["Co", "1a", 0.7406, 0.665, 0.7522], ["Co", "1a", 0.9363, 0.333, 0.2528], ["Mn", "1a", 0.2722, 0.6612, 0.2537], ["O", "1a", 0.0449, 0.3211, 0.8508], ["O", "1a", 0.1024, 0.6518, 0.6547], ["O", "1a", 0.2387, 0.3274, 0.3477], ["O", "1a", 0.2852, 0.0009, 0.1461], ["O", "1a", 0.3667, 0.6772, 0.8509], ["O", "1a", 0.4482, 0.9978, 0.6549], ["O", "1a", 0.5832, 0.6621, 0.3476], ["O", "1a", 0.6472, 0.3214, 0.1466], ["O", "1a", 0.723, 0.9991, 0.8508], ["O", "1a", 0.7564, 0.3437, 0.6549], ["O", "1a", 0.9049, 0.0045, 0.3477], ["O", "1a", 0.9681, 0.6727, 0.1463]]}}, "notes_on_the_results": {"notes": ["Through its 6 O, Mg shares a face with 1 Co, edges with 2 Co and 1 Mn, and corners with 8 Co and 1 Mn. Through its 6 O, Co1 shares a face with 1 Mg, and edges with 6 Co. Through their 6 O, Co2 and Co4 each share edges with 6 Co, and corners with 3 Mg. Through their 6 O, Co3 and Co5 each share edges with 1 Mg, 3 Co and 3 Mn, and a corner with 1 Mg. Through its 6 O, Mn shares edges with 1 Mg and 6 Co, and a corner with 1 Mg.", "The strongest bonds, judged by their lengths, form layers, and the shortest contact between those is O–O at 2.94 Å.", "Another structure of this formula, one from the Materials Project in space group Cm, lies 4 meV per atom above the crystal, which counts as a tie, and has nearly the same volume.", "The magnetic order is undecided, since the lowest states are too close to rank with confidence.", "The gap depends on the order: in r²SCAN+U+rVV10 and on the same k-points, another state, with a net moment of 2.0 μB per formula unit, has a gap that is 0.10 eV narrower.", "Occupations of the d shells' natural orbitals, out of 1 for each spin, with U = 2.3 eV on Co and 1.7 eV on Mn: Co1, majority 1.00, 0.99 × 2, 0.55, 0.54 and minority 0.99 × 2, 0.43, 0.42, 0.20; Co2, majority 1.00, 0.99 × 2, 0.56, 0.55 and minority 0.99 × 2, 0.41, 0.40, 0.17; Co3, majority 0.99 × 2, 0.98, 0.36, 0.33 and minority 0.99 × 2, 0.98, 0.34, 0.33; Co4, 0.99 × 2, 0.97, 0.34 × 2 in both spins. Other sites are left out.", "The electrons with a U may settle in several states, and this is the lowest that a search found in this cell.", "Whether the band gap is direct is left open, since the calculated cell, of 38 atoms, is nearly 6 copies of a smaller one, whose bands it folds together."]}, "run_times": {"relaxation_and_ground_state": ["The learned potential PET-OMat, first guess at the structure, which DFT may not use (19 atoms): 9 s on 4 vCPUs (AMD EPYC).", "r²SCAN+U+rVV10 single point, 75 runs: from 11 s (19 atoms, 60 k-points, light settings) to 3.4 min (19 atoms, 168 k-points, spin-polarised, light settings) on 16 vCPUs (AMD EPYC), summing to 62 min.", "r²SCAN+U+rVV10 search for the lowest filling of the orbitals, 2 runs (19 atoms, 18 k-points, spin-polarised, light settings): 16 to 46 min each on 4 vCPUs (AMD EPYC).", "r²SCAN+U+rVV10 search for the lowest filling of the orbitals (38 atoms, 12 k-points, spin-polarised, light settings): 45 s on 16 vCPUs (AMD EPYC).", "r²SCAN+U+rVV10 relaxation, 10 runs (spin-polarised): from 35 s (38 atoms, 24 k-points, 2 steps) to 4.4 min (19 atoms, 108 k-points, 17 steps) on 16 vCPUs (AMD EPYC), summing to 14 min.", "r²SCAN+U+rVV10 single point (19 atoms, 60 k-points, spin-polarised): 3.7 min on 16 vCPUs (AMD EPYC).", "r²SCAN+U+rVV10 single point with band energies, 3 runs (38 atoms, 112 k-points, spin-polarised): from 85 s (bands at 15 k-points) to 2.7 min (bands at 112 k-points) on 16 vCPUs (AMD EPYC), summing to 6.3 min.", "Together these used 27 vCPU-hours."]}}